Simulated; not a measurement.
{"formula": "Sr3Mg7Au4", "space_group": "C2/m", "property": "plasma frequency and Fermi velocity", "method": {"name": "r²SCAN", "program": "The DFT code and BoltzTraP2 26.3.1", "known_error": "In our tests on 28 metals, its plasma frequencies missed the measured ones by 13% in the median and were mostly too high, most of all in the magnets Fe and FeSn, at 1.7 and 2.6 times the measured."}, "notes": ["BoltzTraP2 interpolated the bands from 3989 irreducible k-points. The sums over the Fermi surface are at 300 K, without spin–orbit coupling. The plasma frequency is Drude's, unscreened. All electrons are taken to have one mean free path λ, which isn't calculated. Correlations that make electrons heavier are left out."], "structure": {"cell": {"a": 17.163, "b": 4.523, "c": 10.673, "beta": 124.2}, "sites": [["Sr", "2a", 0, 0, 0], ["Sr", "4i", 0.3073, 0, 0.2939], ["Mg", "2c", 0, 0, 0.5], ["Mg", "4i", 0.1664, 0, 0.4282], ["Mg", "4i", 0.3192, 0, 0.9823], ["Mg", "4i", 0.49, 0, 0.7065], ["Au", "4i", 0.1131, 0, 0.8272], ["Au", "4i", 0.3366, 0, 0.7273]], "relaxed_in": "r²SCAN", "starting_structure": "a calculated one from the Alexandria database"}, "values": {"plasma_frequency_eV": 3.97, "rms_fermi_velocity_1e5_m_per_s": 5.18, "resistivity_times_mean_free_path_1e-16_ohm_m2": 18.0, "lowest_plasma_frequency_eV": 2.98, "highest_plasma_frequency_eV": 4.96, "resistivity_times_mean_free_path_along_best_axis_1e-16_ohm_m2": 12.1, "resistivity_times_mean_free_path_along_worst_axis_1e-16_ohm_m2": 28.8}, "ground_state": {"method": "r²SCAN", "program": "dft", "energy_above_hull_meV_per_atom": 29, "magnetic_order": "none"}, "notes_on_the_results": {"notes": ["The plasma frequency is 4.96 eV along b, 3.72 at 11° from the normal to the bc plane and 2.98 at 11° from c, with a root mean square of 3.97. On their own k-mesh, these sums have 0.55 states per eV and atom at the Fermi level.", "The resistivity times λ is 12.1 × 10⁻¹⁶ Ω m² along b, 20.4 at 11° from the normal to the bc plane and 28.8 at 11° from c, with a harmonic mean of 18.0."]}, "run_times": {"this_property": ["r²SCAN single point with band energies, 13 runs (14 atoms, 135 k-points): from 14 s (bands at 69 k-points) to 64 s (bands at 997 k-points) on 16 vCPUs (AMD EPYC), summing to 8.5 min.", "BoltzTraP2, band interpolation and Boltzmann transport, 4 runs (14 atoms, 9 bands): from 4 s (69 irreducible k-points) to 12 s (1,256 irreducible k-points) on 4 vCPUs (AMD EPYC), summing to 26 s.", "BoltzTraP2, band interpolation and Boltzmann transport (14 atoms, 9 bands, 3,989 irreducible k-points): 46 s on 32 vCPUs (AMD EPYC).", "Together these used 2.7 vCPU-hours."]}}